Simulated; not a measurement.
{"formula": "TlH2PO4", "space_group": "P2_1/c", "property": "effective masses", "method": {"name": "r²SCAN without spin–orbit coupling or phonons, as the bare bands' conductivity masses, averaged over each edge's carriers at 300 K", "program": "The DFT code and BoltzTraP2 26.3.1", "known_error": "Without spin–orbit coupling, masses in compounds of Tl, Pb, Bi, Po or At can be far off, and in our tests on two lead chalcogenides were about four times the measured ones or more."}, "notes": ["A carrier's mass is the harmonic mean over directions.", "The distance to the next band is the least at one k-point, among the states within 0.1 eV of the edge.", "Spin–orbit coupling on its heavy atoms can change the masses markedly.", "Values are capped at 50 mₑ. A heavier mass is only rough, and the interpolation's noise can make it far too light.", "Coordinates of k are in the reciprocal axes of the conventional cell.", "The remaining notes are on the crystal's structure and ground state.", "The gap in r²SCAN is typically 20 to 30% too narrow, by our tests.", "With spin–orbit coupling a gap in r²SCAN is usually too narrow, so it needn't be nearer the real one than the gap without."], "caution": "The crystal's structure or ground state is in some doubt; see the notes after the results.", "structure": {"cell": {"a": 6.49, "b": 4.51, "c": 14.058, "beta": 92.95}, "sites": [["Tl", "4e", 0.231, 0.0166, 0.3712], ["H", "2a", 0, 0, 0], ["H", "2b", 0.5, 0, 0], ["H", "4e", 0.2634, 0.5264, 0.1827], ["P", "4e", 0.2642, 0.5155, 0.6207], ["O", "4e", 0.1182, 0.6589, 0.5438], ["O", "4e", 0.162, 0.2275, 0.1761], ["O", "4e", 0.3341, 0.7287, 0.192], ["O", "4e", 0.4599, 0.102, 0.0755]], "relaxed_in": "r²SCAN", "starting_structure": "a calculated one from the Materials Project"}, "values": {"electron_mass_mₑ": 0.98, "electron_masses_by_direction_mₑ": {"along b": 0.48, "along a": 1.0, "normal to the ab plane": "over 50"}, "electron_density_of_states_mass_mₑ": 2.4, "effective_density_of_conduction_states_at_300_K_per_cm3": 9.3e+19, "conduction_bottom_at": "zone-boundary point k = (0, 0.5, 0)", "distance_to_the_next_conduction_band_eV": 0.0, "hole_mass_mₑ": 2.5, "hole_masses_by_direction_mₑ": {"at 6° from the normal to the bc plane": 1.9, "along b": 2.4, "at 6° from c": 3.7}, "hole_density_of_states_mass_mₑ": 3.3, "effective_density_of_valence_states_at_300_K_per_cm3": 1.5e+20, "valence_top_at": "near k = (0, 0.4, 0)", "distance_to_the_next_valence_band_eV": 0.0}, "ground_state": {"method": "r²SCAN", "program": "dft", "energy_above_hull_meV_per_atom": 6, "magnetic_order": "none"}, "notes_on_the_results": {"notes": ["Electrons, whose edge lies at the zone-boundary point k = (0, 0.5, 0): 0.48 mₑ along b, 1.04 along a and 96 normal to the ab plane, with a harmonic mean of 0.98. Their density-of-states mass, with all bands and valleys, is 2.39 mₑ. Two bands meet at the edge.", "The remaining notes are on the crystal's structure and ground state.", "The crystal lies 6 meV per atom above another structure of this formula, a measured one (COD 2103432) in space group P-1."]}, "run_times": {"this_property": ["r²SCAN single point with band energies, 6 runs (32 atoms, 24 k-points): from 13 s (bands at 44 k-points) to 30 s (bands at 320 k-points) on 16 vCPUs (AMD EPYC), summing to 2.3 min.", "r²SCAN single point with band energies (32 atoms, 24 k-points, bands at 1 k-point): 14 s on 4 vCPUs (AMD EPYC).", "BoltzTraP2, band interpolation and Boltzmann transport (32 atoms, 6 bands, 681 irreducible k-points): 22 s on 4 vCPUs (AMD EPYC).", "Together these used 40 vCPU-minutes."]}}